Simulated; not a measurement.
{"formula": "Ti9SnO20", "space_group": "C2/m", "property": "electronic permittivity and Born charges", "method": {"name": "HSE06 perturbation theory, with the ions held, on the structure from r²SCAN", "program": "dft", "known_error": "In our tests of HSE06 on 19 crystals without moments, the electronic permittivity was typically 2% from the measured one, and at worst 35% too low."}, "notes": ["The indices and the reflectance, at normal incidence, hold well below the gap and above the vibrations, and the polarisability is by Clausius and Mossotti's relation. A single permittivity is a mean over directions, and the single index and the reflectance follow from the mean electronic permittivity. The principal indices are listed lowest first, and the birefringence is their spread.", "Tensors have x along a and y in the plane of a and b, and a Born tensor is that of the atom at its site's listed position, with a row for each direction of the field. An element's sites are numbered in the structure's order.", "The structure's stability wasn't tested in HSE06.", "The values leave out spin–orbit coupling.", "The remaining notes are on the crystal's structure and ground state.", "The gap in r²SCAN is typically 20 to 30% too narrow, by our tests."], "structure": {"cell": {"a": 13.591, "b": 6.521, "c": 7.188, "beta": 94.26}, "sites": [["Ti", "2a", 0, 0, 0], ["Ti", "4i", 0.2007, 0, 0.189], ["Ti", "4i", 0.2067, 0, 0.6928], ["Ti", "4i", 0.4005, 0, 0.4037], ["Ti", "4i", 0.3999, 0, 0.906], ["Sn", "2c", 0, 0, 0.5], ["O", "4g", 0, 0.3058, 0], ["O", "4i", 0.0625, 0, 0.2503], ["O", "4i", 0.139, 0, 0.9441], ["O", "4i", 0.2603, 0, 0.4545], ["O", "4i", 0.3383, 0, 0.1401], ["O", "4i", 0.4611, 0, 0.6543], ["O", "8j", 0.1054, 0.201, 0.6063], ["O", "8j", 0.1989, 0.3051, 0.1995]], "relaxed_in": "r²SCAN", "starting_structure": "a calculated one from the Materials Project"}, "values": {"electronic_permittivity": 5.72, "refractive_index": 2.39, "principal_refractive_indices": [2.307, 2.344, 2.516], "birefringence": 0.209, "reflectance_below_the_gap": 0.168, "electronic_polarisability_Å3_per_formula_unit": 46.4, "electronic_permittivity_tensor": [[6.1, 0, 0.42], [0, 5.5, 0], [0.42, 0, 5.55]], "born_charges_e": [{"site": "Ti1", "mean": 6.13, "tensor": [[6.93, 0, 1.18], [0, 6.72, 0], [1.35, 0, 4.74]]}, {"site": "Ti2", "mean": 6.24, "tensor": [[6.55, 0, 0.98], [0, 6.72, 0], [0.96, 0, 5.44]]}, {"site": "Ti3", "mean": 6.3, "tensor": [[6.47, 0, 0.1], [0, 5.63, 0], [0.21, 0, 6.8]]}, {"site": "Ti4", "mean": 6.18, "tensor": [[6.54, 0, 0.94], [0, 6.62, 0], [0.75, 0, 5.38]]}, {"site": "Ti5", "mean": 6.2, "tensor": [[7.12, 0, -0.01], [0, 4.83, 0], [0.15, 0, 6.65]]}, {"site": "Sn", "mean": 4.84, "tensor": [[5.12, 0, 0.07], [0, 4.17, 0], [-0.22, 0, 5.22]]}, {"site": "O1", "mean": -3.11, "tensor": [[-3.2, 0, -0.97], [0, -4.49, 0], [-0.92, 0, -1.65]]}, {"site": "O2", "mean": -2.8, "tensor": [[-3.53, 0, -0.16], [0, -1.43, 0], [-0.06, 0, -3.42]]}, {"site": "O3", "mean": -3.02, "tensor": [[-3.83, 0, 0.09], [0, -1.34, 0], [-0.02, 0, -3.9]]}, {"site": "O4", "mean": -3.17, "tensor": [[-3.53, 0, 0.55], [0, -1.31, 0], [0.67, 0, -4.65]]}, {"site": "O5", "mean": -3.17, "tensor": [[-4.0, 0, 0.81], [0, -1.25, 0], [0.66, 0, -4.26]]}, {"site": "O6", "mean": -3.07, "tensor": [[-3.79, 0, 0.18], [0, -1.24, 0], [0.28, 0, -4.18]]}, {"site": "O7", "mean": -2.93, "tensor": [[-2.6, 0.66, -0.63], [0.63, -4.52, 0.31], [-0.57, 0.35, -1.67]]}, {"site": "O8", "mean": -3.1, "tensor": [[-2.8, 0.02, -0.94], [-0.03, -4.56, -0.18], [-1.06, -0.21, -1.92]]}]}, "ground_state": {"method": "r²SCAN", "program": "dft", "energy_above_hull_meV_per_atom": 23, "magnetic_order": "none"}, "run_times": {"this_property": ["HSE06 single point (30 atoms, 18 k-points): 22 s on 16 vCPUs (AMD EPYC).", "HSE06 DFPT permittivity and Born charges with their ground state (30 atoms, 18 k-points, further k-points of its own for the field's response): 5.7 min on 16 vCPUs (AMD EPYC).", "Together these used 97 vCPU-minutes."]}}